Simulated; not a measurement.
{"formula": "CsRaPSe4", "space_group": "P2_1/m", "property": "electric field gradients and quadrupole couplings", "method": {"name": "r²SCAN+rVV10", "program": "dft", "known_error": "In our tests on 74 crystals, 83 quadrupole couplings of various elements lay typically 10% from the measured ones, and within 25% four times in five, though small ones can be far off."}, "notes": ["The gradients are for atoms at rest. Vzz is the tensor's principal value of largest size. A coupling is the size of eQVzz/h, for the isotope's tabulated quadrupole moment Q (Stone, IAEA, INDC(NDS)-0833, 2021). A site's number counts its element's sites in the structure's order.", "We haven't compared a gradient at Ra with measurement, so the known error doesn't cover it.", "The values leave out spin–orbit coupling.", "The remaining notes are on the crystal's structure and ground state.", "Nearly all the compounds of Ra from which the hull is built are copies of like elements' compounds, so a missing competing phase is likelier than usual.", "The gap in r²SCAN+rVV10 is typically 20 to 30% too narrow, by our tests."], "values": {"sites": {"Cs": {"Vzz_1e21_V_per_m2": -6.5, "asymmetry": 0.23, "Vzz_axis": "along b (towards a neighbouring Se)", "isotope": "133Cs", "quadrupole_coupling_size_MHz": 0.539, "highest_NQR_line_MHz": 0.115}, "Ra": {"Vzz_1e21_V_per_m2": -12.7, "asymmetry": 0.24}, "P": {"Vzz_1e21_V_per_m2": 1.45, "asymmetry": 0.11}, "Se1": {"Vzz_1e21_V_per_m2": 44.0, "asymmetry": 0.03}, "Se2": {"Vzz_1e21_V_per_m2": 47.7, "asymmetry": 0.04}, "Se3": {"Vzz_1e21_V_per_m2": 46.6, "asymmetry": 0.03}}}, "structure": {"cell": {"a": 6.929, "b": 7.202, "c": 10.021, "beta": 109.18}, "sites": [["Cs", "2e", 0.1708, 0.25, 0.4094], ["Ra", "2e", 0.2798, 0.25, 0.9673], ["P", "2e", 0.6639, 0.25, 0.7843], ["Se", "2e", 0.8178, 0.25, 0.0201], ["Se", "2e", 0.8828, 0.25, 0.6693], ["Se", "4f", 0.4696, 0.0007, 0.7341]], "relaxed_in": "r²SCAN+rVV10", "starting_structure": "a guess, made by putting other elements into another crystal's structure, with its cell estimated from like compounds, by learned potentials and a fit to DFT's volumes"}, "ground_state": {"method": "r²SCAN+rVV10", "program": "dft", "energy_above_hull_meV_per_atom": 0, "magnetic_order": "none"}, "run_times": {"this_property": ["r²SCAN+rVV10 single point with electric field gradients (14 atoms, 90 k-points): 25 s on 16 vCPUs (Intel Xeon)."]}}